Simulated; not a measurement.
{"subject": "Diffusion of Cu along the coincidence interface of W(001) with TiN(001)", "series": ["Solutes and the host's own atoms diffusing along the coincidence interface of W(001) with TiN(001), in which the moving element changes", "Diffusion of Cu along interfaces of W (bcc), in which the liner or cap changes"], "method": "Plane-wave PAW r²SCAN, at a cutoff of 510 eV, with no spin–orbit coupling, zero-point energy, tunnelling or entropy. The periodic cell has 143 sites and one defect, 9.0 Å from its images. Its size is fixed, as are the atoms at its second interface, 14.6 Å away through the W and 8.7 Å on the other side. The perfect crystal's cell has 128 sites, and meshes that are about as dense. A learned potential proposed the defect's forms and the hops between them, some of several atoms at once, from 4.5 Å into the W, where heights are negative, to 1.0 Å beyond the interface. The guest wasn't tried on the sites of the TiN or inside that, where it may lie lower. An optimiser of ours then relaxed on r²SCAN's forces the forms that might be lowest, and the forms and saddles of the lowest routes, aiming at 0.03 eV/Å, on 5 k-points and with a Gaussian smearing of 0.25 eV. Those runs had no spin. It passed by those of the host's hops that the potential, corrected by the case's DFT results, put about 0.3 eV or more under their route's top. For some lesser hop it found only a path that stays under the route's top, and no saddle. Hops in which atoms pass from site to site in a ring round the cell were left out. Each relaxed hop was traced from end to end, in steps that move no atom by more than about 1 Å, so a short one may have no points but its ends and its top. No frequencies were calculated. Each energy is a single point on 30 k-points, with a search for lower electronic states, extrapolated from a smearing of 0.15 eV. There the program solves a few k-points and interpolates to the rest, and the search's trials take a coarser mesh. The other methods are such single points on r²SCAN's deciding structures, on 30 k-points, scaled to their own volume of W: PBEsol (480 eV, lengths × 0.9952) and RPBE (480 eV, lengths × 1.0091). Lengths, charges and moments are r²SCAN's. A route is a chain of hops that carries Cu on without end, at least partly along the named direction, and its migration barrier is its highest point over that defect's lowest form. A guest and its vacancy or extra atom travel together, within about half the cell's width, so routes on which they part are left out. Each activation energy counts from the lowest state in its own cell, so where the interface binds the mover it can have a higher one than the crystal and still carry more. An activation energy adds the cost of forming that defect from the lowest state of Cu in the same cell, with the host's atoms taken from or given to the perfect crystal.", "known_errors": "In random cases without a gap, a second search, twice as hard and on another potential, changed the easiest direction's value by 0.03 eV on average (2% of the mean value), and by over 0.1 eV in 4 of 32, and the other direction's by 0.02 eV on average (1% of the mean value), and by over 0.1 eV in 3 of 32. In tests, mostly of metals' grain boundaries, a new search in a cell of about twice the area changed the easiest direction's value by 0.15 eV on average (8% of the mean value), and by over 0.1 eV in 7 of 12, and the other direction's by 0.13 eV on average (6% of the mean value), and by over 0.1 eV in 3 of 11. One ordered boundary or interface at 0 K isn't a real one, which is more disordered and has many routes.", "lab_check": "This sort missed its lab check, of activation energies along wires' interfaces. Differences between liners or caps were off by 0.39 eV, or 128% of their measured size. Real liners and caps are often amorphous, and ours are crystals.", "clean_interface": {"method": "r²SCAN", "surface_cells_of_wire_and_partner": [8, 9], "angle_between_their_shortest_lattice_vectors_deg": 45.0, "wire_strain_percent": 0, "partner_principal_strains_percent": [-0.2, -0.2], "wire_thickness_A": 14.6, "partner_thickness_A": 8.7, "wire_atoms_in_a_full_layer": 8, "wire_atoms_added_at_the_interface": -1, "wires_outer_layers": [{"atoms": 7, "spacing_from_the_partners_first_layer_A": 2.14}], "pairs_across_the_interface": {"W-N": {"shortest_A": 2.17, "within_2.8_A": {"pairs_per_nm2": 8.7, "mean_A": 2.23}}, "W-Ti": {"shortest_A": 2.57, "within_3.86_A": {"pairs_per_nm2": 39.8, "mean_A": 3.21}}}, "work_of_separation_J_m2": 2.54, "parted_face": "The faces keep the interface's own arrangement or number of atoms, so they aren't both perfect.", "work_of_adhesion_against_a_perfect_face_J_m2": 2.47, "work_of_parting_one_layer_within_the_wire_J_m2": 5.62, "found_by": "learned potentials' searches over translations and the number of the wire's atoms, with the lowest forms relaxed in r²SCAN. The orientation and termination were chosen, and the interface was kept sharp."}, "doubts": ["Some of these results are doubtful; see the notes after them."], "in_the_perfect_crystal": [{"defect": "Cu on a site", "searched": {"PET-MAD": {"starts": 5, "forms": 1}, "r²SCAN": {"forms": 1}}, "forms": [{"form": "A", "Cu": {"neighbours_A": {"W": [2.75, 2.75, 2.75, 2.75, 2.75, 2.75, 2.75, 2.75, 3.13, 3.13, 3.13, 3.13, 3.13, 3.13]}, "next_atom_beyond_those_A": 4.48, "Voronoi_volume_A3": 15.8, "from_the_nearest_W_site_A": 0.0, "Bader_charge_e": -0.22}, "over_the_lowest_form_eV": {"r²SCAN": 0.0}}], "lowest_form_over_the_lowest_state_of_Cu_here_eV": {"r²SCAN": 0.0, "PBEsol": 0.0, "RPBE": 0.0}}, {"defect": "Cu in place of W, with one W vacancy", "searched": {"PET-MAD": {"starts": 25, "forms": 6, "paths": 17}, "r²SCAN": {"forms": 2, "paths": 2, "further_tops_looked_at": 4}}, "forms": [{"form": "A", "Cu": {"neighbours_A": {"W": [2.7, 2.7, 2.7, 2.78, 2.78, 2.78, 2.9, 3.02, 3.02, 3.02, 3.23, 3.24, 3.24]}, "next_atom_beyond_those_A": 4.31, "Voronoi_volume_A3": 17.5, "from_the_nearest_W_site_A": 0.16, "Bader_charge_e": -0.23}, "emptiest_W_site_before_it_was_emptied": {"neighbours_A": {"W": [2.74, 2.74, 2.74, 2.74, 2.74, 2.74, 2.74, 2.74, 3.17, 3.17, 3.17, 3.17, 3.17, 3.17]}, "next_atom_beyond_those_A": 4.48, "Voronoi_volume_A3": 15.9}, "nearest_atom_to_that_site_now_A": 2.58, "Cu_to_that_A": 2.58, "over_the_lowest_form_eV": {"r²SCAN": 0.0}}, {"form": "B", "Cu": {"neighbours_A": {"W": [2.71, 2.71, 2.71, 2.72, 2.76, 2.76, 2.77, 2.77, 3.12, 3.13, 3.13, 3.13, 3.17]}, "next_atom_beyond_those_A": 4.43, "Voronoi_volume_A3": 16.0, "from_the_nearest_W_site_A": 0.03, "Bader_charge_e": -0.34}, "emptiest_W_site_before_it_was_emptied": {"neighbours_A": {"W": [2.74, 2.74, 2.74, 2.74, 2.74, 2.74, 2.74, 2.74, 3.17, 3.17, 3.17, 3.17, 3.17, 3.17]}, "next_atom_beyond_those_A": 4.48, "Voronoi_volume_A3": 15.9}, "nearest_atom_to_that_site_now_A": 2.71, "Cu_to_that_A": 3.14, "over_the_lowest_form_eV": {"r²SCAN": 0.43}}], "lowest_form_over_the_lowest_state_of_Cu_here_eV": {"r²SCAN": 3.37, "PBEsol": 3.24, "RPBE": 3.02}, "main_hops": [{"hop": 1, "between_forms": ["A", "A"], "atoms_that_move_A": [["Cu", 2.42]], "Cu_at_the_top": {"neighbours_A": {"W": [2.63, 2.63, 2.63, 2.63, 2.63, 2.63]}, "next_atom_beyond_those_A": 3.4, "Voronoi_volume_A3": 19.1, "Bader_charge_e": -0.2}, "top_over_its_two_ends_eV": {"r²SCAN": [0.54, 0.54]}, "top_over_the_lowest_form_eV": {"r²SCAN": 0.54}}, {"hop": 2, "between_forms": ["A", "B"], "atoms_that_move_A": [["W", 2.65]], "W_at_the_top": {"neighbours_A": {"W": [2.62, 2.62, 2.72, 2.72, 2.72], "Cu": [2.64]}, "next_atom_beyond_those_A": 3.18, "Voronoi_volume_A3": 19.3, "Bader_charge_e": 0.15}, "top_over_its_two_ends_eV": {"r²SCAN": [1.93, 1.5]}, "top_over_the_lowest_form_eV": {"r²SCAN": 1.93}}], "lowest_route_in_any_direction": {"hops_in_a_repeat": 5, "repeat_A": 2.74, "highest_hop": 2, "migration_barrier_eV": {"r²SCAN": 1.93, "PBEsol": 1.77, "RPBE": 1.74}}}, {"defect": "Cu as an interstitial, or on a site beside an interstitial W atom", "not_calculated": "The learned potential put this defect's forms, and any routes that it found, over 1 eV above another's."}], "at_the_interface": [{"defect": "Cu on a site", "searched": {"PET-MAD": {"starts": 39, "forms": 23}, "r²SCAN": {"forms": 1}}, "forms": [{"form": "A", "Cu": {"height_A": -1.4, "neighbours_A": {"Ti": [2.52], "W": [2.56, 2.56, 2.58, 2.58, 2.79, 2.94, 2.94, 3.12], "N": [2.92]}, "next_atom_beyond_those_A": 3.28, "Voronoi_volume_A3": 15.9, "from_the_nearest_W_site_A": 0.58, "Bader_charge_e": -0.53}, "over_the_lowest_form_eV": {"r²SCAN": 0.0}}], "lowest_form_over_the_lowest_state_of_Cu_here_eV": {"r²SCAN": 0.55, "PBEsol": 0.72, "RPBE": 0.4}}, {"defect": "Cu in place of W, with one W vacancy", "searched": {"PET-MAD": {"starts": 292, "forms": 284, "paths": 294}, "r²SCAN": {"forms": 31, "paths": 8, "further_tops_looked_at": 6}}, "forms": [{"form": "A", "Cu": {"height_A": -1.29, "neighbours_A": {"W": [2.56, 2.59, 2.63, 2.65, 2.83, 3.05, 3.2, 3.27], "Ti": [2.64, 2.88], "N": [2.76, 3.0]}, "next_atom_beyond_those_A": 3.76, "Voronoi_volume_A3": 16.2, "from_the_nearest_W_site_A": 0.31, "Bader_charge_e": -0.46}, "emptiest_W_site_before_it_was_emptied": {"height_A": -1.08, "neighbours_A": {"N": [2.17], "W": [2.55, 2.55], "Ti": [2.57]}, "next_atom_beyond_those_A": 2.88, "Voronoi_volume_A3": 16.2}, "nearest_atom_to_that_site_now_A": 2.31, "Cu_to_that_A": 3.25, "over_the_lowest_form_eV": {"r²SCAN": 0.0}}, {"form": "B", "Cu": {"height_A": -1.28, "neighbours_A": {"W": [2.58, 2.59, 2.63, 2.65, 2.83, 3.07, 3.2], "Ti": [2.6, 3.05], "N": [2.64, 3.12]}, "next_atom_beyond_those_A": 3.23, "Voronoi_volume_A3": 16.3, "from_the_nearest_W_site_A": 0.34, "Bader_charge_e": -0.41}, "emptiest_W_site_before_it_was_emptied": {"height_A": -1.08, "neighbours_A": {"N": [2.17], "W": [2.55, 2.55], "Ti": [2.57]}, "next_atom_beyond_those_A": 2.88, "Voronoi_volume_A3": 16.2}, "nearest_atom_to_that_site_now_A": 2.27, "Cu_to_that_A": 4.17, "over_the_lowest_form_eV": {"r²SCAN": 0.07}}, {"form": "C", "Cu": {"height_A": -1.29, "neighbours_A": {"W": [2.58, 2.59, 2.63, 2.65, 2.83, 3.07, 3.2, 3.23], "Ti": [2.59, 3.06], "N": [2.65, 3.12]}, "next_atom_beyond_those_A": 3.54, "Voronoi_volume_A3": 16.3, "from_the_nearest_W_site_A": 0.34, "Bader_charge_e": -0.41}, "emptiest_W_site_before_it_was_emptied": {"height_A": -1.08, "neighbours_A": {"N": [2.17], "W": [2.55, 2.55], "Ti": [2.57]}, "next_atom_beyond_those_A": 2.88, "Voronoi_volume_A3": 16.2}, "nearest_atom_to_that_site_now_A": 2.27, "Cu_to_that_A": 4.18, "over_the_lowest_form_eV": {"r²SCAN": 0.09}}, {"form": "D", "Cu": {"height_A": -1.28, "neighbours_A": {"W": [2.56, 2.6, 2.62, 2.65, 2.83, 3.07, 3.21, 3.28], "Ti": [2.68, 2.8], "N": [2.76, 3.0]}, "next_atom_beyond_those_A": 3.86, "Voronoi_volume_A3": 16.2, "from_the_nearest_W_site_A": 0.29, "Bader_charge_e": -0.47}, "emptiest_W_site_before_it_was_emptied": {"height_A": -1.07, "neighbours_A": {"N": [2.18], "W": [2.58, 2.61, 2.76, 2.85], "Ti": [2.62, 2.94]}, "next_atom_beyond_those_A": 3.12, "Voronoi_volume_A3": 16.4}, "nearest_atom_to_that_site_now_A": 2.29, "Cu_to_that_A": 3.38, "over_the_lowest_form_eV": {"r²SCAN": 0.32}}, {"form": "E", "Cu": {"height_A": -2.56, "neighbours_A": {"W": [2.73, 2.73, 2.74, 2.75, 2.75, 2.92, 2.97, 3.07, 3.11, 3.14, 3.17, 3.18]}, "next_atom_beyond_those_A": 3.79, "Voronoi_volume_A3": 18.8, "from_the_nearest_W_site_A": 0.04, "Bader_charge_e": -0.19}, "emptiest_W_site_before_it_was_emptied": {"height_A": -1.05, "neighbours_A": {"N": [2.38, 2.9], "W": [2.61, 2.72, 2.77, 2.79, 3.05, 3.11], "Ti": [2.62, 2.67]}, "next_atom_beyond_those_A": 3.16, "Voronoi_volume_A3": 15.7}, "nearest_atom_to_that_site_now_A": 2.49, "Cu_to_that_A": 2.59, "over_the_lowest_form_eV": {"r²SCAN": 1.49}}], "lowest_form_over_the_lowest_state_of_Cu_here_eV": {"r²SCAN": 1.49, "PBEsol": 1.74, "RPBE": 1.14}, "main_hops": [{"hop": 1, "between_forms": ["D", "E"], "atoms_that_move_A": [["W", 3.06], ["Cu", 2.6]], "Cu_at_the_top": {"height_A": -1.35, "neighbours_A": {"W": [2.58, 2.65, 2.72, 2.75, 2.76, 3.16, 3.34, 3.39], "N": [2.72, 3.16], "Ti": [2.77, 2.85]}, "next_atom_beyond_those_A": 3.86, "Voronoi_volume_A3": 17.6, "Bader_charge_e": -0.39}, "top_over_its_two_ends_eV": {"r²SCAN": [2.83, 1.65]}, "top_over_the_lowest_form_eV": {"r²SCAN": 3.14}}], "lowest_route_along_[010]": {"hops_in_a_repeat": 17, "repeat_A": {"[010]": 6.34, "[-100]": 6.34}, "highest_hop": 1, "migration_barrier_eV": {"r²SCAN": 3.14, "PBEsol": 2.94, "RPBE": 2.87}}, "lowest_route_along_[-100]": {"hops_in_a_repeat": 17, "repeat_A": {"[010]": 6.34, "[-100]": 6.34}, "highest_hop": 1, "migration_barrier_eV": {"r²SCAN": 3.14, "PBEsol": 2.94, "RPBE": 2.87}}}, {"defect": "Cu as an interstitial, or on a site beside an interstitial W atom", "searched": {"PET-MAD": {"starts": 327, "forms": 84, "paths": 552}, "r²SCAN": {"forms": 22, "paths": 16, "further_tops_looked_at": 2}}, "forms": [{"form": "A", "Cu": {"height_A": -1.47, "neighbours_A": {"Ti": [2.46], "W": [2.54, 2.54, 2.57, 2.57, 2.76, 2.85, 2.94, 2.94, 3.01]}, "next_atom_beyond_those_A": 3.14, "Voronoi_volume_A3": 15.2, "from_the_nearest_W_site_A": 2.46, "Bader_charge_e": -0.6}, "over_the_lowest_form_eV": {"r²SCAN": 0.0}}, {"form": "B", "Cu": {"height_A": -0.35, "neighbours_A": {"N": [1.79]}, "next_atom_beyond_those_A": 2.38, "Voronoi_volume_A3": 11.6, "from_the_nearest_W_site_A": 2.2, "Bader_charge_e": -0.51}, "over_the_lowest_form_eV": {"r²SCAN": 1.48}}, {"form": "C", "Cu": {"height_A": -0.34, "neighbours_A": {"N": [1.79]}, "next_atom_beyond_those_A": 2.38, "Voronoi_volume_A3": 11.6, "from_the_nearest_W_site_A": 2.21, "Bader_charge_e": -0.51}, "over_the_lowest_form_eV": {"r²SCAN": 1.48}}, {"form": "D", "Cu": {"height_A": -1.43, "neighbours_A": {"Ti": [2.51], "W": [2.54, 2.54, 2.59, 2.6, 2.8, 2.8, 2.98, 2.98, 3.1], "N": [2.9]}, "next_atom_beyond_those_A": 3.28, "Voronoi_volume_A3": 15.3, "from_the_nearest_W_site_A": 0.69, "Bader_charge_e": -0.52}, "W_atom_farthest_off_a_site": {"height_A": -1.15, "neighbours_A": {"N": [2.43], "Ti": [2.51], "W": [2.51, 2.51]}, "next_atom_beyond_those_A": 2.8, "Voronoi_volume_A3": 15.9, "from_the_nearest_W_site_A": 2.19}, "Cu_to_that_A": 2.8, "host_atoms_well_off_their_sites": 1, "over_the_lowest_form_eV": {"r²SCAN": 1.82}}, {"form": "E", "Cu": {"height_A": -1.39, "neighbours_A": {"W": [2.53, 2.57, 2.58, 2.67, 2.71, 2.86, 2.91, 3.11], "Ti": [2.65], "N": [2.83]}, "next_atom_beyond_those_A": 3.3, "Voronoi_volume_A3": 16.0, "from_the_nearest_W_site_A": 0.51, "Bader_charge_e": -0.5}, "W_atom_farthest_off_a_site": {"height_A": -0.71, "neighbours_A": {"N": [1.97]}, "next_atom_beyond_those_A": 2.47, "Voronoi_volume_A3": 14.4, "from_the_nearest_W_site_A": 1.52}, "Cu_to_that_A": 2.58, "host_atoms_well_off_their_sites": 2, "over_the_lowest_form_eV": {"r²SCAN": 2.44}}], "lowest_form_over_the_lowest_state_of_Cu_here_eV": {"r²SCAN": 0.0, "PBEsol": 0.0, "RPBE": 0.0}, "main_hops": [{"hop": 1, "between_forms": ["D", "B"], "atoms_that_move_A": [["Cu", 2.34], ["W", 2.15], ["W", 0.91]], "Cu_at_the_top": {"height_A": -0.83, "neighbours_A": {"N": [2.29], "W": [2.36, 2.48, 2.6, 2.79, 2.83], "Ti": [2.37, 2.78]}, "next_atom_beyond_those_A": 2.93, "Voronoi_volume_A3": 14.5, "Bader_charge_e": -0.44}, "top_over_its_two_ends_eV": {"r²SCAN": [2.06, 2.4]}, "top_over_the_lowest_form_eV": {"r²SCAN": 3.88}}, {"hop": 2, "between_forms": ["C", "D"], "atoms_that_move_A": [["Cu", 2.34], ["W", 2.15], ["W", 0.9]], "Cu_at_the_top": {"height_A": -0.83, "neighbours_A": {"N": [2.29], "W": [2.36, 2.47, 2.6, 2.79, 2.84], "Ti": [2.37, 2.78]}, "next_atom_beyond_those_A": 2.94, "Voronoi_volume_A3": 14.5, "Bader_charge_e": -0.44}, "top_over_its_two_ends_eV": {"r²SCAN": [2.41, 2.07]}, "top_over_the_lowest_form_eV": {"r²SCAN": 3.89}}, {"hop": 3, "between_forms": ["D", "E"], "atoms_that_move_A": [["W", 2.99], ["W", 2.26], ["W", 0.95]], "W_at_the_top": {"height_A": -0.91, "neighbours_A": {"N": [2.1], "W": [2.48, 2.51], "Ti": [2.59]}, "next_atom_beyond_those_A": 2.91, "Voronoi_volume_A3": 18.2, "Bader_charge_e": 0.16}, "top_over_its_two_ends_eV": {"r²SCAN": [2.17, 1.56]}, "top_over_the_lowest_form_eV": {"r²SCAN": 3.99}}], "lowest_route_along_[010]": {"hops_in_a_repeat": 6, "repeat_A": {"[010]": 6.34, "[-100]": 6.34}, "highest_hop": 3, "migration_barrier_eV": {"r²SCAN": 3.99, "PBEsol": 3.92, "RPBE": 3.61}}, "lowest_route_along_[-100]": {"hops_in_a_repeat": 12, "repeat_A": {"[010]": 0.0, "[-100]": 12.68}, "highest_hop": 2, "migration_barrier_eV": {"r²SCAN": 3.89, "PBEsol": 3.74, "RPBE": 3.59}}}], "result": {"in the perfect crystal": {"carried_in_r²SCAN_by": "Cu in place of W, with one W vacancy", "activation_energy_eV": {"r²SCAN": 5.3, "PBEsol": 5.01, "RPBE": 4.76}}, "along [010]": {"carried_in_r²SCAN_by": "Cu as an interstitial, or on a site beside an interstitial W atom", "activation_energy_eV": {"r²SCAN": 3.99, "PBEsol": 3.92, "RPBE": 3.61}}, "along [-100]": {"carried_in_r²SCAN_by": "Cu as an interstitial, or on a site beside an interstitial W atom", "activation_energy_eV": {"r²SCAN": 3.89, "PBEsol": 3.74, "RPBE": 3.59}}, "segregation_energy_eV_negative_if_bound": {"r²SCAN": -2.46, "PBEsol": -2.35, "RPBE": -2.13}, "easiest_top_over_the_lowest_state_in_the_perfect_crystal_eV": {"r²SCAN": 1.43, "PBEsol": 1.38, "RPBE": 1.46}, "easiest_direction_less_the_perfect_crystal_eV": {"r²SCAN": -1.41, "PBEsol": -1.27, "RPBE": -1.16}, "agreement": "The methods agree on the sign. In r²SCAN, PBEsol and RPBE the activation energy is lower along the interface. They span 0.25 eV, or 18% of the largest.", "with_the_segregation_energy_counted": {"about": "That difference plus the segregation energy is the change in the activation energy of the flux of Cu, while it's dilute and in equilibrium with the perfect crystal. A strongly bound one soon fills its sites, and then gains less.", "easiest_direction_less_the_perfect_crystal_eV": {"r²SCAN": -3.87, "PBEsol": -3.63, "RPBE": -3.3}, "agreement": "The methods agree on the sign. In r²SCAN, PBEsol and RPBE that flux has a lower activation energy along the interface. They span 0.57 eV, or 15% of the largest."}, "log10_rates": {"about": "The common logarithm of (kT/h) exp(−E/kT), per second, with that activation energy as E. The prefactor is assumed, and entropies and correlation are left out, so it may be off by a few powers of ten.", "at_100_C": {"easiest direction": {"r²SCAN": -39.6, "PBEsol": -37.6, "RPBE": -35.6, "spread": 4.0}, "perfect crystal": {"r²SCAN": -58.7, "PBEsol": -54.8, "RPBE": -51.4, "spread": 7.3}}, "at_400_C": {"easiest direction": {"r²SCAN": -16.0, "PBEsol": -14.9, "RPBE": -13.7, "spread": 2.3}, "perfect crystal": {"r²SCAN": -26.5, "PBEsol": -24.4, "RPBE": -22.5, "spread": 4.0}}}}, "structures": {"of": "Cu as an interstitial, or on a site beside an interstitial W atom, at the interface, relaxed in r²SCAN", "cell_A": [[6.3378, 6.3378, 0.0], [-6.3378, 6.3378, 0.0], [-0.3245, -0.1591, 23.2528]], "interface_at_z_A": 11.63, "symbols": "Ti N Ti N Ti N Ti N Ti N Ti N Ti N Ti N Ti N W W W W W W W W Ti N Ti N Ti N Ti N Ti N Ti N Ti N Ti N Ti N Ti N Ti N Ti N Ti N Ti N Ti N Ti N Ti N Ti N Ti N Ti N Ti N Ti N Ti N Ti N Ti N Ti N Ti N W W W W W W W W W W W W W W W W W W W W W W W W W W W W W W W W W W W W W W W W W W W W W W W W W W W W W W W W W W W W W W W Cu", "lowest_form_A": [[6.41, -4.27, 19.05], [-0.03, -0.02, 19.1], [2.07, -0.14, 19.0], [2.14, -2.21, 19.09], [4.22, -2.2, 18.96], [4.22, -4.28, 18.87], [10.56, -0.16, 19.13], [4.22, 4.1, 19.36], [6.41, 4.2, 19.0], [6.3, 1.95, 19.12], [8.38, 2.06, 19.04], [8.47, -0.02, 19.1], [8.36, -2.13, 18.97], [2.14, 1.96, 19.13], [4.22, 2.05, 19.14], [4.22, -0.14, 18.91], [6.37, -0.15, 19.0], [6.3, -2.21, 19.07], [5.82, -5.66, 21.23], [5.84, -2.35, 21.23], [2.57, -2.35, 21.23], [2.66, 0.99, 21.28], [9.19, -2.43, 21.35], [8.93, 0.67, 21.23], [5.76, 1.0, 21.26], [5.55, 3.93, 21.37], [6.36, 2.08, 12.78], [6.3, -0.04, 12.6], [8.38, -0.15, 12.72], [8.48, -2.21, 12.62], [4.26, 4.13, 12.8], [4.23, 2.05, 12.86], [4.23, -0.12, 12.71], [4.14, -2.2, 12.58], [6.3, -2.2, 12.62], [6.3, -4.37, 12.6], [2.04, 2.08, 12.72], [2.14, -0.03, 12.69], [2.03, -2.2, 12.79], [8.48, 1.96, 12.69], [4.23, -4.29, 12.7], [10.57, -0.13, 12.85], [0.02, -0.15, 12.79], [6.31, 4.13, 12.69], [6.32, -0.08, 14.77], [6.32, -2.2, 14.73], [8.44, -2.2, 14.82], [2.09, 2.03, 14.84], [4.19, 1.99, 14.81], [4.22, -0.1, 14.8], [4.2, -2.2, 14.74], [4.22, -4.31, 14.79], [6.32, -4.32, 14.76], [-0.01, -0.09, 14.85], [2.13, -0.06, 14.8], [2.1, -2.2, 14.82], [8.47, 1.99, 14.8], [8.43, -0.1, 14.83], [10.52, -0.06, 14.81], [4.21, 4.13, 14.88], [6.32, 4.13, 14.86], [6.33, 2.02, 14.85], [6.32, -2.22, 16.89], [6.34, -4.31, 16.92], [2.13, 2.02, 16.99], [2.1, -0.09, 16.92], [4.22, -0.05, 16.95], [4.22, -2.2, 16.89], [4.23, -4.35, 16.96], [10.56, -0.11, 16.98], [-0.04, -0.06, 16.97], [6.33, 4.13, 16.96], [2.12, -2.22, 16.91], [8.43, 2.02, 16.93], [8.47, -0.07, 16.97], [8.44, -2.2, 16.93], [4.21, 4.12, 17.02], [4.22, 2.04, 16.99], [6.29, 2.01, 16.98], [6.33, -0.09, 16.91], [7.36, -3.94, 22.76], [7.36, -0.79, 22.74], [4.21, -0.77, 22.72], [4.21, 2.36, 22.9], [10.54, -0.75, 22.83], [4.21, -3.95, 22.71], [7.4, 2.4, 22.76], [1.05, -0.79, 22.75], [9.27, -2.2, 1.14], [9.28, 0.98, 1.12], [6.13, 0.95, 1.13], [6.13, 4.14, 1.14], [6.12, -5.36, 1.12], [6.11, -2.2, 1.11], [2.96, -2.2, 1.11], [2.94, 0.95, 1.13], [10.87, -0.61, 2.71], [4.54, -3.78, 2.66], [7.71, 2.55, 2.69], [1.37, -0.62, 2.69], [7.7, -3.79, 2.69], [7.7, -0.62, 2.69], [4.54, -0.62, 2.67], [4.54, 2.55, 2.72], [9.29, 0.97, 4.27], [2.95, -2.2, 4.27], [6.12, 4.13, 4.28], [6.12, -5.37, 4.27], [6.12, -2.2, 4.26], [6.12, 0.97, 4.27], [2.95, 0.96, 4.28], [9.29, -2.2, 4.28], [4.54, -3.79, 5.83], [4.54, -0.62, 5.83], [1.36, -0.62, 5.87], [7.72, -3.79, 5.84], [7.72, -0.62, 5.84], [7.7, 2.55, 5.86], [4.54, 2.55, 5.88], [10.88, -0.62, 5.88], [6.14, -2.2, 7.4], [6.13, 0.98, 7.42], [2.95, 0.96, 7.42], [9.31, -2.2, 7.42], [9.29, 0.97, 7.42], [2.95, -2.2, 7.42], [6.11, 4.13, 7.44], [6.13, -5.38, 7.42], [7.74, -0.59, 9.0], [7.69, 2.58, 9.07], [4.53, 2.54, 9.1], [10.87, -0.61, 9.09], [4.54, -3.8, 8.95], [4.54, -0.61, 8.94], [1.36, -0.64, 9.07], [7.74, -3.82, 9.0], [9.24, 1.11, 10.56], [3.33, -2.2, 10.55], [6.11, 4.13, 10.54], [6.08, -5.12, 10.55], [6.08, 0.7, 10.55], [2.9, 0.82, 10.56], [9.13, -2.2, 10.54], [6.15, -2.2, 10.16]], "top_of_the_easiest_route_A": [[6.41, -4.27, 19.05], [-0.03, -0.02, 19.1], [2.07, -0.14, 19.0], [2.14, -2.21, 19.09], [4.22, -2.2, 18.96], [4.22, -4.28, 18.87], [10.56, -0.16, 19.13], [4.22, 4.1, 19.36], [6.41, 4.2, 19.0], [6.3, 1.95, 19.12], [8.38, 2.06, 19.04], [8.47, -0.02, 19.1], [8.36, -2.13, 18.97], [2.14, 1.96, 19.13], [4.22, 2.05, 19.14], [4.22, -0.14, 18.91], [6.37, -0.15, 19.0], [6.3, -2.21, 19.07], [5.82, -5.66, 21.23], [5.84, -2.35, 21.23], [2.57, -2.35, 21.23], [2.66, 0.99, 21.28], [9.19, -2.43, 21.35], [8.93, 0.67, 21.23], [5.76, 1.0, 21.26], [5.55, 3.93, 21.37], [6.17, 2.14, 12.8], [6.2, 0.03, 12.67], [8.26, -0.0, 12.81], [8.3, -2.1, 12.84], [4.11, 4.31, 12.79], [4.12, 2.12, 12.84], [4.17, -0.11, 12.72], [4.05, -2.19, 12.58], [6.13, -2.17, 12.68], [6.22, -4.33, 12.63], [2.02, 2.1, 12.75], [2.07, 0.01, 12.68], [1.94, -2.11, 12.78], [8.3, 2.1, 12.87], [4.13, -4.26, 12.71], [10.36, 0.01, 12.65], [-0.17, -0.1, 12.77], [6.22, 4.19, 12.66], [6.24, -0.04, 14.81], [6.25, -2.17, 14.8], [8.35, -2.16, 14.83], [2.02, 2.07, 14.84], [4.1, 2.07, 14.83], [4.14, -0.05, 14.82], [4.14, -2.17, 14.76], [4.15, -4.27, 14.8], [6.27, -4.29, 14.76], [-0.08, -0.04, 14.83], [2.05, -0.02, 14.8], [2.03, -2.15, 14.84], [8.38, 2.07, 14.83], [8.36, -0.03, 14.87], [10.46, -0.02, 14.8], [4.13, 4.19, 14.87], [6.24, 4.18, 14.84], [6.24, 2.08, 14.87], [6.28, -2.2, 16.92], [6.31, -4.29, 16.92], [2.1, 2.04, 17.0], [2.07, -0.06, 16.93], [4.19, -0.03, 16.96], [4.18, -2.18, 16.89], [4.2, -4.33, 16.96], [10.52, -0.08, 16.96], [-0.08, -0.04, 16.95], [6.29, 4.16, 16.95], [2.08, -2.19, 16.93], [8.39, 2.05, 16.96], [8.44, -0.04, 16.98], [8.4, -2.18, 16.94], [4.18, 4.15, 17.03], [4.18, 2.06, 17.0], [6.25, 2.04, 17.0], [6.3, -0.06, 16.92], [7.4, -3.97, 22.76], [7.41, -0.82, 22.73], [4.25, -0.8, 22.71], [4.25, 2.34, 22.88], [10.58, -0.77, 22.83], [4.25, -3.98, 22.71], [7.44, 2.37, 22.75], [1.09, -0.81, 22.74], [9.35, -2.25, 1.13], [9.36, 0.93, 1.11], [6.2, 0.9, 1.11], [6.21, 4.09, 1.13], [6.2, -5.41, 1.11], [6.18, -2.25, 1.1], [3.04, -2.25, 1.1], [3.02, 0.9, 1.12], [10.99, -0.68, 2.69], [4.65, -3.85, 2.65], [7.82, 2.48, 2.67], [1.48, -0.69, 2.67], [7.81, -3.86, 2.67], [7.81, -0.69, 2.66], [4.64, -0.7, 2.66], [4.65, 2.47, 2.7], [9.44, 0.88, 4.25], [3.1, -2.3, 4.25], [6.27, 4.04, 4.25], [6.27, -5.46, 4.26], [6.27, -2.3, 4.24], [6.27, 0.87, 4.24], [3.09, 0.86, 4.25], [9.44, -2.3, 4.25], [4.73, -3.9, 5.82], [4.72, -0.74, 5.82], [1.55, -0.74, 5.84], [7.9, -3.91, 5.81], [7.9, -0.73, 5.77], [7.9, 2.44, 5.83], [4.73, 2.43, 5.81], [11.07, -0.74, 5.84], [6.34, -2.33, 7.39], [6.34, 0.82, 7.35], [3.17, 0.8, 7.39], [9.54, -2.34, 7.37], [9.54, 0.86, 7.38], [3.16, -2.34, 7.41], [6.33, 3.98, 7.39], [6.32, -5.5, 7.43], [7.98, -0.69, 8.81], [7.98, 2.37, 9.04], [4.86, 2.28, 8.89], [11.13, -0.83, 9.07], [4.79, -3.91, 8.99], [4.77, -0.82, 9.04], [1.54, -0.79, 9.02], [8.02, -3.89, 8.94], [9.62, 0.64, 10.55], [3.36, -2.43, 10.54], [6.38, 3.9, 10.51], [6.44, -5.02, 10.59], [6.4, 0.57, 10.55], [2.96, 0.62, 10.51], [7.89, -2.09, 10.82], [3.74, 3.09, 10.8]]}, "notes_on_the_results": {"doubts": ["For Cu as an interstitial, or on a site beside an interstitial W atom, at the interface: at its highest point in either direction the two sides have sheared by 0.4 Å, which one defect couldn't do to a wide interface, so that barrier may depend on the cell's width."]}, "run_times": ["search for forms and paths on the learned potential PET-MAD, 21 runs (127 to 144 atoms): 2 to 1,857 s each on 8 vCPUs (AMD EPYC, Intel Xeon).", "search for forms and paths on the learned potential PET-MAD, 2 runs (142 to 144 atoms): 2,993 to 6,040 s each on 16 vCPUs (AMD EPYC, Intel Xeon).", "force constants on the learned potential PET-MAD, from which DFT's optimiser starts, 18 runs (142 to 144 atoms): 49 to 456 s each on 8 vCPUs (AMD EPYC, Intel Xeon).", "r²SCAN relaxations of forms, paths and saddles in the DFT code, 20 runs (142 to 144 atoms): 23 to 414 s each on one H100.", "r²SCAN single point, with a search for lower electronic states, in the DFT code, 20 runs (127 to 144 atoms): 38 to 65 s each on one H100.", "PBEsol stresses of the perfect crystal, for its lattice, in the DFT code (1 atoms): 4 s on 16 vCPUs (AMD EPYC).", "PBEsol single point, with a search for lower electronic states, in the DFT code, 10 runs (127 to 144 atoms): 17 to 52 s each on one H100.", "RPBE stresses of the perfect crystal, for its lattice, in the DFT code (1 atoms): 5 s on 16 vCPUs (AMD EPYC).", "RPBE single point, with a search for lower electronic states, in the DFT code, 10 runs (127 to 144 atoms): 16 to 39 s each on one H100.", "r²SCAN single point, with a search for lower electronic states, in the DFT code, 2 runs (128 to 143 atoms): 710 to 775 s each on 16 vCPUs (Intel Xeon).", "PBEsol single point, with a search for lower electronic states, in the DFT code, 2 runs (128 to 143 atoms): 151 to 383 s each on 16 vCPUs (Intel Xeon).", "RPBE single point, with a search for lower electronic states, in the DFT code, 2 runs (128 to 143 atoms): 161 to 358 s each on 16 vCPUs (AMD EPYC 9R45, Intel Xeon).", "r²SCAN relaxations of forms, paths and saddles in the DFT code, 6 runs (127 to 128 atoms): 436 to 1,409 s each on 8 vCPUs (AMD EPYC 9755)."]}